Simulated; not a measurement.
{"formula": "La2Au4Ga3Sb", "space_group": "P-4m2", "property": "relaxed structure and formation energy", "method": {"name": "r²SCAN", "program": "our DFT code", "known_error": "On alloys and other crystals with few anions or none in our tests, it missed measured formation enthalpies by 0.05 eV per atom and volumes by 1.5% on average. Its competing phases and elements may have used any of our builds. Put on one zero, their energies agreed within 0.13 meV per atom in nine of ten, but about one magnetic run in fifty ended in another state."}, "notes": ["A learned potential took the relaxation's first steps, and DFT finished it. No distortion of lower symmetry was looked for, except any that an order of spins or orbitals brings, so the crystal may be unstable against one.", "The values with spin–orbit coupling rest on a further run, with no atom moved. All the others leave it out. In our tests on six compounds, our DFT code and VASP differed by 0.01 eV per atom on average in the coupling's effect on the formation energy.", "The hull is built from a list of measured and predicted phases of these elements, in the same method. Most of those were relaxed by a learned potential and then loosely by DFT, which in a few left the potential's cell as it was.", "In our tests the cohesive energies of 22 transition metals missed by 0.4 eV per atom on average, and a compound carries its elements' errors in proportion.", "The states at the Fermi level are averaged over about 0.1 eV.", "A label such as Au1 counts that element's sites, in the structure's order.", "Our list of phases has no other structure of this formula, so none was compared."], "structure": {"cell": {"a": 4.48, "c": 10.921}, "sites": [["La", "2g", 0, 0.5, 0.2367], ["Au", "1a", 0, 0, 0], ["Au", "1b", 0.5, 0.5, 0], ["Au", "2g", 0, 0.5, 0.6481], ["Ga", "1c", 0.5, 0.5, 0.5], ["Ga", "2g", 0, 0.5, 0.8771], ["Sb", "1d", 0, 0, 0.5]], "relaxed_in": "r²SCAN", "before_relaxation": {"source": "a calculated one from the Alexandria database", "space_group": "P-4m2", "cell": {"a": 4.498, "c": 11.092}, "sites": [["La", "2g", 0, 0.5, 0.2363], ["Au", "1a", 0, 0, 0], ["Au", "1b", 0.5, 0.5, 0], ["Au", "2g", 0, 0.5, 0.6492], ["Ga", "1c", 0.5, 0.5, 0.5], ["Ga", "2g", 0, 0.5, 0.8763], ["Sb", "1d", 0, 0, 0.5]]}}, "values": {"formation_energy_eV_per_atom": -0.715, "energy_above_hull_meV_per_atom": 59, "cohesive_energy_eV_per_atom": 3.98, "band_gap_eV": 0.0, "states_at_fermi_level_per_eV_per_atom": 0.43, "unenhanced_sommerfeld_coefficient_mJ_per_K2_per_mol_of_atoms": 1.01, "density_g_per_cm3": 10.58, "volume_Å3_per_atom": 21.92, "magnetic_order": "none", "formation_energy_with_spin_orbit_eV_per_atom": -0.735, "band_gap_with_spin_orbit_eV": 0.0, "states_at_fermi_level_with_spin_orbit_per_eV_per_atom": 0.42, "dimensions_of_bonding": 3, "is_polar": false, "nearest_neighbours_Å": {"Au–Ga": 2.5, "Au–Sb": 2.76, "La–Ga": 3.4}, "neighbours": {"La": "6 Ga (4 at 3.40 and 2 at 3.64 Å), 8 Au (4 at 3.41 and 4 at 3.42 Å) and 2 Sb at 3.64 Å", "Au1 and Au2": "4 Ga at 2.61 Å, 4 Au at 3.17 Å and 4 La at 3.42 Å [distorted cuboctahedron]", "Au3": "3 Ga (1 at 2.50 and 2 at 2.76 Å), 2 Sb at 2.76 Å and 4 La at 3.41 Å", "Ga1": "4 Au at 2.76 Å, 4 Sb at 3.17 Å and 4 La at 3.64 Å [distorted cuboctahedron]", "Ga2": "5 Au (1 at 2.50 and 4 at 2.61 Å) and 4 La at 3.40 Å", "Sb": "4 Au at 2.76 Å, 4 Ga at 3.17 Å and 4 La at 3.64 Å [distorted cuboctahedron]"}, "lowest_mixture_of_other_formulas": [{"formula": "LaAu3Ga3", "space_group": "Pmmn", "share_of_atoms": 0.408, "formation_energy_eV_per_atom": -0.613, "structure_is_by_analogy": true}, {"formula": "LaAu2Ga2", "space_group": "P4/nmm", "share_of_atoms": 0.25, "formation_energy_eV_per_atom": -0.76, "structure_is_from": "Alexandria"}, {"formula": "La3Au3Sb4", "space_group": "I-43d", "share_of_atoms": 0.25, "formation_energy_eV_per_atom": -1.086, "structure_is_from": "the Materials Project"}, {"formula": "La2Au6Ga3", "space_group": "R-3c", "share_of_atoms": 0.092, "formation_energy_eV_per_atom": -0.677, "structure_is_by_analogy": true}], "energy_above_that_mixture_meV_per_atom": 59}, "notes_on_the_results": {"notes": ["The formation energy is relative to double hcp La, fcc Au, α-Ga and rhombohedral Sb.", "No lower state came from starting with parallel or opposed spins."]}, "run_times": {"relaxation_and_ground_state": ["The learned potential PET-MAD, first guess at the structure, which DFT may not use (10 atoms): 17 s on 4 vCPUs (AMD EPYC).", "Our DFT code, r²SCAN single point, 9 runs: from 13 s (10 atoms, 144 k-points, light settings) to 63 s (20 atoms, 72 k-points, spin-polarised, light settings) on 4 vCPUs (AMD EPYC), summing to 4.8 min.", "Our DFT code, r²SCAN single point, 2 runs (20 atoms, 72 k-points, spin-polarised, light settings): 24 to 27 s each on 16 vCPUs (AMD EPYC).", "Our DFT code, r²SCAN relaxation, 2 runs (10 atoms): 18 s (192 k-points, 6 steps) and 18 s (384 k-points, 5 steps) on 16 vCPUs (AMD EPYC).", "Our DFT code, r²SCAN single point with band energies (10 atoms, 196 k-points, bands at 121 k-points): 16 s on 16 vCPUs (AMD EPYC).", "Our DFT code, r²SCAN single point with density of states (10 atoms, 147 k-points, 1,176-point k-mesh for the density of states): 14 s on 16 vCPUs (AMD EPYC).", "Our DFT code, r²SCAN+SOC single point with density of states (10 atoms, 147 k-points, 1,176-point k-mesh for the density of states): 42 s on 16 vCPUs (AMD EPYC).", "Together these used 63 vCPU-minutes."]}}